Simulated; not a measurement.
{"formula": "AgSn2Bi", "space_group": "R-3m", "property": "orbital make-up of the electronic states", "method": {"name": "r²SCAN+rVV10, with Löwdin's projections of the states", "program": "our DFT code", "known_error": "In our tests on 61 crystals, our DFT code and VASP agreed within 0.05 eV on a centre and 1 point on a share nine times in ten, but another choice of orbitals often changes a share by 10 to 60% of itself, and typically moves a centre by 0.1 eV, or by 0.3 for an early metal's d and 0.7 for a metal's p."}, "notes": ["Our DFT code projects the states on free atoms' orbitals, made orthogonal by Löwdin's method, and our own script averages over energy, so counts and shares are approximate.", "A shell's centre is the mean energy of the middle 80% of its filled states, over all its element's atoms, and its marks are the means around their 10% and 90% points. Its count includes its share of the bonds, so a formally empty shell has one too.", "Energies are from the Fermi level, and states are counted down to −12 eV, or −17 for Sn 5s, Sn 5p, Bi 6s and Bi 6p. A shell may have gaps between its marks, so its centre is a mean and needn't be a level. Weight in a distant band can pull a mark far out, and the centre too.", "Densities of states are of both spins, and are converged to about 5%, except beside narrow peaks and in dips. Those at the Fermi level are averaged over about 0.1 eV, so beside a steep edge they take in its tail.", "The rest of the states lies in shells that aren't named, such as most elements' outer s, or in no orbital, as between the atoms. Most metals' empty p shells aren't projected on, so their neighbours' counts and shares take in part of that weight.", "These states are calculated without spin–orbit coupling, which would split Bi 6p and Sn 5p."], "structure": {"cell": {"a": 3.31, "c": 32.812}, "sites": [["Ag", "3a", 0, 0, 0], ["Sn", "6c", 0, 0, 0.4034], ["Bi", "3b", 0, 0, 0.5]], "relaxed_in": "r²SCAN+rVV10", "starting_structure": "a calculated one from the Alexandria database"}, "values": {"filled_shells": {"Ag 4d": {"electrons_per_atom": 9.8, "centre_eV": -5.07, "lower_mark_eV": -5.9, "upper_mark_eV": -4.1}, "Sn 5s": {"electrons_per_atom": 1.7, "centre_eV": -6.87, "lower_mark_eV": -9.9, "upper_mark_eV": -1.9}, "Sn 5p": {"electrons_per_atom": 2.5, "centre_eV": -3.23, "lower_mark_eV": -8.2, "upper_mark_eV": -0.6}, "Bi 6s": {"electrons_per_atom": 1.9, "centre_eV": -10.89, "lower_mark_eV": -13.1, "upper_mark_eV": -5.3}, "Bi 6p": {"electrons_per_atom": 3.0, "centre_eV": -3.06, "lower_mark_eV": -7.8, "upper_mark_eV": -0.6}}, "states_at_the_fermi_level_per_eV_per_atom": 0.47, "mean_states_per_eV_per_atom_in_ranges_from_the_fermi_level": {"−1.5 to 0 eV": 0.46, "−0.3 to 0 eV": 0.47, "0 to 0.3 eV": 0.44, "0 to 1.5 eV": 0.47}, "shares_at_the_fermi_level_percent": {"Sn 5p": 50, "Bi 6p": 24, "Sn 5s": 10, "Ag 4d": 4, "Bi 6s": 2, "the rest": 10}, "states_at_the_fermi_level_per_eV_per_atom_of_its_element": {"Ag 4d": 0.066, "Sn 5s": 0.097, "Sn 5p": 0.47, "Bi 6s": 0.039, "Bi 6p": 0.46}}, "ground_state": {"method": "r²SCAN+rVV10", "program": "our DFT code", "energy_above_hull_meV_per_atom": 157, "magnetic_order": "none"}, "notes_on_the_results": {"notes": ["Within 1.5 eV of the Fermi level the density of states, per eV and atom and averaged over about 0.1 eV, is highest (0.51) at −1.35 eV. Within 1.5 eV of the Fermi level it is lowest (0.40) at −0.60 eV."]}, "run_times": {"this_property": ["Our DFT code, r²SCAN+rVV10 single point with density of states (4 atoms, 12×12×12 k-mesh, 23×23×23 k-mesh for the density of states): 26 s on 16 vCPUs (Intel Xeon)."]}}